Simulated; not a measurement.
{"formula": "CaLa4Y4", "space_group": "P-1", "property": "magnetic ground state among collinear orders", "method": {"name": "r²SCAN", "program": "dft", "known_error": "On metals with no moment on V to Ni or in an f shell in our tests, it told rightly whether a magnet has a net moment or is an antiferromagnet in 4 of 7, gave moments to 7 of 18 that have no magnetic order, and made weak magnets' moments several times too large. Its competing phases and elements may have used any of our builds. Put on one zero, their energies agreed within 0.13 meV per atom in nine of ten, but about one magnetic run in fifty ended in another state."}, "notes": ["The moments are spins alone, and a site's is that within a sphere whose radius is about 0.4 of its atom's shortest bond.", "A label such as La1 counts that element's sites, in the structure's order."], "caution": "Some of these results are doubtful; see the notes after them.", "values": {"magnetic_order": "antiferromagnetic", "kind_of_order_is_decided_in_this_method": true, "net_moment_μB_per_formula_unit": 0.0, "site_moments_μB": {"La1": [0.16, -0.16], "La2": [0.15, -0.15], "La4": [0.21, -0.21], "Y1": [0.25, -0.25], "Y2": [0.2, -0.2], "Y3": [0.05, -0.05], "Y4": [0.17, -0.17]}, "list_of_orders": [{"order": "the ground state's order (spins opposed in all of the Y1–Y1 pairs at 3.60 Å, none of the La4–Y1 pairs at 3.62 Å, all at 3.66 Å, none at 3.69 Å, none of the Y1–Y4 pairs at 5.64 Å and all of the Y2–Y4 pairs at 5.71 Å)", "energy_meV_per_magnetic_atom": -3.9}, {"order": "spins opposed in all of the Y1–Y3 pairs at 3.52 Å, none of the Y1–Y1 pairs at 3.60 Å, all of the La4–Y1 pairs at 3.62 Å, none at 3.66 Å, none at 3.69 Å, all of the Y1–Y4 pairs at 5.64 Å and none of the Y2–Y4 pairs at 5.71 Å (0.2 μB on only 1/3 of the La and 0.2 μB on only half of the Y)", "energy_meV_per_magnetic_atom": -2.3}, {"order": "spins opposed in none of the Y1–Y3 pairs at 3.52 Å, all of the Y1–Y1 pairs at 3.60 Å, all of the Y1–Y4 pairs at 5.64 Å and none of the Y2–Y4 pairs at 5.71 Å (0.1 μB on La)", "energy_meV_per_magnetic_atom": -1.3}, {"order": "spins opposed in none of the Y1–Y1 pairs at 3.60 Å and all of the Y1–Y4 pairs at 5.64 Å (0.1 μB on La and 0.3 μB on only half of the Y)", "energy_meV_per_magnetic_atom": 0}]}, "structure": {"cell": {"a": 6.917, "b": 9.382, "c": 10.836, "alpha": 105.4, "beta": 99.7, "gamma": 96.94}, "sites": [["Ca", "2i", 0.0022, 0.2598, 0.2575], ["La", "2i", 0.134, 0.3551, 0.6088], ["La", "2i", 0.2216, 0.9544, 0.3967], ["La", "2i", 0.3341, 0.0693, 0.7464], ["La", "2i", 0.4047, 0.6526, 0.9458], ["Y", "2i", 0.0587, 0.314, 0.9362], ["Y", "2i", 0.2678, 0.0292, 0.0635], ["Y", "2i", 0.3312, 0.5781, 0.2511], ["Y", "2i", 0.4578, 0.6909, 0.5949]], "relaxed_in": "r²SCAN", "starting_structure": "a calculated one from the Alexandria database"}, "ground_state": {"method": "r²SCAN", "program": "dft", "energy_above_hull_meV_per_atom": 55}, "notes_on_the_results": {"notes": ["By their coarse meshes of k-points, the list's energies can be several meV off.", "Spins are parallel out to 3.56 Å, and opposed in all of the Y1–Y1 pairs at 3.64 Å and in none of the Y2–Y2 pairs at 3.65 Å. The spins form (−1 1 1) layers 1.6 to 3.4 Å apart, two up and two down. DFT often gives a metal weak moments that the real one lacks, so this one's may not be real.", "This is the lowest state found from 34 collinear starts. The list's distances and energies, per magnetic atom, are from rougher runs with fewer k-points, on the structure relaxed from parallel spins. With the two compared states relaxed and with the full k-points, this state lies 8.0 meV per magnetic atom below the state that parallel spins led to. Some spins of a parallel start turned over by themselves, so there is no relaxed parallel state to compare with. The list leaves out further states, from −0.9 up. The atoms that count as magnetic here are 3/4 of the La and 3/4 of the Y."]}}